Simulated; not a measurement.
{"formula": "Cu2CdGeTe2Se2", "space_group": "C2", "property": "Seebeck coefficient against doping and temperature", "of": {"carriers": "electrons"}, "method": {"name": "Boltzmann equation at a constant relaxation time, on HSE06's bands with spin–orbit coupling, as our own script fitted them to its levels and r²SCAN's", "program": "The DFT code and BoltzTraP2 26.3.1", "known_error": "In our tests on five undoped semimetals at 300 K, it had the wrong sign in two, and missed the measured coefficients by 8 to 79 μV/K, while it gave another, Fe₂VAl, a false gap of about 1 eV. In later tests with the DFT code on ScAs and WSi₂, whose bands overlap by over 1 eV, it had the right signs, and missed their small coefficients by up to 7 μV/K. In our tests on 16 doped crystals with gaps under 1 eV in r²SCAN, it missed 66 measured coefficients by 20 μV/K in the median, and nine in ten by under 70."}, "notes": ["BoltzTraP2 interpolated the bands from 351 k-points that symmetry leaves distinct, and misses further points near the edges by about 2 meV.", "Each mass is that of one parabolic band with as many electrons and the same conductivity or Seebeck coefficient. Those are of the electrons alone, and count the undoped crystal's own among them.", "The values without an axis are for grains of all orientations side by side. In so low a symmetry the axes are the conductivity's principal ones, which are found anew at each doping and temperature.", "While one sign of carrier conducts, the coefficient depends on how the relaxation time changes with energy, and not on its length. The second set of values has scattering in proportion to the density of states, which in doped crystals missed measurements by more, nearly always falling short, and sometimes had the wrong sign.", "Doping only moves the Fermi level in the static crystal's bands, which is crude at 10²¹ per cm³. Phonon drag and polarons are left out, and whether the crystal can be so doped or so heated isn't calculated.", "The remaining notes are on the crystal's structure and ground state.", "The ground state's two gaps alone don't show whether spin–orbit coupling has inverted the bands.", "r²SCAN+rVV10 puts Cu's and Ag's filled d levels too high, so such a compound's gap is typically 0.6 to 1.1 eV too narrow, and can close."], "caution": "Some of these results are doubtful; see the notes after them.", "structure": {"cell": {"a": 12.835, "b": 5.953, "c": 5.943, "beta": 116.65}, "sites": [["Cu", "4c", 0.2498, 0, 0.2764], ["Cd", "2a", 0, 0.4912, 0], ["Ge", "2b", 0, 0.0285, 0.5], ["Te", "4c", 0.1401, 0.7749, 0.8708], ["Se", "4c", 0.1336, 0.2421, 0.3976]], "relaxed_in": "r²SCAN+rVV10", "starting_structure": "a calculated one from the Open Quantum Materials Database"}, "values": {"net_doping_per_cm3": [1e+18, 1e+19, 1e+20, 1e+21], "seebeck_coefficient_microvolt_per_K": {"300 K": [-212, -100, -59, null], "600 K": [-362, -207, -110, null], "900 K": [-425, -292, -154, null]}, "seebeck_coefficient_with_scattering_by_density_of_states_microvolt_per_K": {"300 K": [-153, -3, -12, null], "600 K": [-245, -70, -4, null], "900 K": [-313, -138, -18, null]}, "seebeck_coefficient_by_axis_microvolt_per_K": {"best conducting": {"300 K": [-212, -98, -60, null], "600 K": [-360, -206, -112, null], "900 K": [-436, -293, -157, null]}, "second": {"300 K": [-211, -102, -60, null], "600 K": [-365, -211, -113, null], "900 K": [-430, -297, -158, null]}, "third": {"300 K": [-213, -99, -57, null], "600 K": [-362, -204, -105, null], "900 K": [-406, -285, -144, null]}}, "conductivity_over_relaxation_time_1e18_per_ohm_m_s": {"300 K": [0.24, 1.9, 11, null], "600 K": [0.18, 1.5, 10, null], "900 K": [0.15, 1.2, 9.1, null]}, "conductivity_over_relaxation_time_by_axis_1e18_per_ohm_m_s": {"best conducting": {"300 K": [0.28, 2.2, 12, null], "600 K": [0.2, 1.7, 11, null], "900 K": [0.16, 1.3, 10, null]}, "second": {"300 K": [0.24, 1.9, 11, null], "600 K": [0.18, 1.5, 11, null], "900 K": [0.15, 1.2, 9.4, null]}, "third": {"300 K": [0.22, 1.7, 9.5, null], "600 K": [0.16, 1.4, 8.8, null], "900 K": [0.13, 1.1, 7.7, null]}}, "undoped_seebeck_coefficient_microvolt_per_K": {"600 K": -361, "900 K": -231}, "undoped_seebeck_coefficient_with_scattering_by_density_of_states_microvolt_per_K": {"600 K": -578, "900 K": -381}, "undoped_seebeck_coefficient_by_axis_microvolt_per_K": {"best conducting": {"600 K": -338, "900 K": -266}, "second": {"600 K": -369, "900 K": -238}, "third": {"600 K": -379, "900 K": -188}}, "undoped_conductivity_over_relaxation_time_1e18_per_ohm_m_s": {"600 K": 0.0031, "900 K": 0.059}, "undoped_conductivity_over_relaxation_time_by_axis_1e18_per_ohm_m_s": {"best conducting": {"600 K": 0.0033, "900 K": 0.061}, "second": {"600 K": 0.0031, "900 K": 0.059}, "third": {"600 K": 0.003, "900 K": 0.057}}, "undoped_carriers_of_each_sign_per_cm3": {"600 K": 1.3e+16, "900 K": 3.3e+17}, "fermi_level_above_the_conduction_band_bottom_eV": {"300 K": [0.01, 0.13, 0.28, null], "600 K": [-0.06, 0.07, 0.26, null], "900 K": [-0.18, 0.0, 0.22, null]}, "conductivity_mass_in_electron_masses": {"300 K": [0.12, 0.15, 0.26, null], "600 K": [0.16, 0.18, 0.27, null], "900 K": [0.22, 0.23, 0.31, null]}, "seebeck_mass_in_electron_masses": {"300 K": [0.11, 0.17, 0.43, null], "600 K": [0.18, 0.24, 0.44, null], "900 K": [0.29, 0.32, 0.45, null]}, "highest_power_factor_over_relaxation_time_1e10_W_per_m_K2_s": {"300 K": 4.0, "600 K": 12, "900 K": 22}, "doping_at_that_power_factor_per_cm3": {"300 K": 7e+19, "600 K": 1e+20, "900 K": 2e+20}, "seebeck_coefficient_at_that_power_factor_microvolt_per_K": {"300 K": -70, "600 K": -105, "900 K": -128}, "with_a_coefficient_of_at_least_100_microvolt_per_K": {"highest_power_factor_over_relaxation_time_1e10_W_per_m_K2_s": {"300 K": 1.9}, "doping_at_that_power_factor_per_cm3": {"300 K": 1e+19}, "seebeck_coefficient_at_that_power_factor_microvolt_per_K": {"300 K": -100}}, "gap_of_these_bands_eV": 0.69}, "ground_state": {"method": "r²SCAN+rVV10", "program": "dft", "energy_above_hull_meV_per_atom": 21, "magnetic_order": "none"}, "notes_on_the_results": {"notes": ["The bands are r²SCAN's, corrected by a fit to HSE06's own levels at 49 k-points. Near the edges the fit misses a point that is left out of it by about 8 meV, on average.", "The bands have a gap of 0.69 eV, against a gap of 0.13 eV in r²SCAN with spin–orbit coupling. HSE06 was made self-consistent on a thin k-mesh, which can widen a narrow gap by about 0.05 eV.", "Within 0.3 eV of their bottom, the conduction bands have minima at Γ (one valley) and at the zone-boundary point k = (0.5, 0.5, −0.5) (2 valleys, 0.17 eV higher). Here k is in the reciprocal axes of the conventional cell. Valleys with a barrier of under 15 meV between them count as one.", "The undoped crystal's own electrons and holes change the coefficient by 10 μV/K or more up to 10¹⁸ per cm³ at 900 K, and the second set's often at heavier doping and lower temperature too. Those values hang on the gap, and on giving electrons and holes the same relaxation time.", "The undoped values hang on the gap, and the coefficient above all on the assumption that electrons and holes have the same relaxation time. At 600 K they hold only for a perfect crystal, since a real one's defects can outnumber so few carriers. At 300 K the gap is too wide for the sums to give them.", "A null Seebeck coefficient at one doping is where the Fermi level would lie over 0.5 eV beyond the gap, which wasn't calculated.", "The highest power factor is sought among the dopings of 10¹⁷ to 10²¹ per cm³ that give the coefficient the carriers' own sign, and leave the Fermi level within 0.5 eV of the gap. At 300 K its coefficient is under 100 μV/K in size, so the carriers' own conduction of heat would leave a poor thermoelectric."]}, "run_times": {"this_property": ["r²SCAN single point, 2 runs (8 atoms): 12 s (48 k-points) and 20 s (200 k-points) on 4 vCPUs (AMD EPYC).", "r²SCAN single point with band energies (8 atoms, 135 k-points, bands at 179 k-points): 12 s on 16 vCPUs (Intel Xeon).", "r²SCAN single point with band energies (8 atoms, 135 k-points, bands at 5 k-points): 14 s on 4 vCPUs (AMD EPYC).", "r²SCAN+SOC single point with band energies, 9 runs (8 atoms, 96 k-points): from 18 s (bands at 3 k-points) to 47 s (bands at 70 k-points) on 16 vCPUs (AMD EPYC), summing to 5.5 min.", "Gaussian-process model of a hybrid's correction to the bands, 4 runs: 1 to 2 s each on 4 vCPUs (AMD EPYC), summing to 7 s.", "HSE06+SOC single point with band energies, 3 runs (8 atoms, 16 k-points, light settings): from 3.8 min (bands at 18 k-points) to 4.6 min (bands at 12 k-points) on 16 vCPUs (AMD EPYC), summing to 13 min.", "BoltzTraP2, band interpolation and Boltzmann transport (8 atoms, 8 bands, 351 irreducible k-points): 16 s on 4 vCPUs (AMD EPYC).", "BoltzTraP2, band interpolation and search for valleys (8 atoms, 8 bands, 351 irreducible k-points): 13 s on 4 vCPUs (AMD EPYC).", "Together these used 5.1 vCPU-hours."]}}